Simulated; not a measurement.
{"formula": "Sc2IrPd3Ge4", "space_group": "P-4m2", "property": "relaxed structure and formation energy", "method": {"name": "r²SCAN", "program": "dft", "known_error": "On alloys and other crystals with few anions or none in our tests, it missed measured formation enthalpies by 0.05 eV per atom and volumes by 1.5% on average. Its competing phases and elements may have used any of our builds. Put on one zero, their energies agreed within 0.13 meV per atom in nine of ten, but about one magnetic run in fifty ended in another state."}, "notes": ["The values with spin–orbit coupling rest on a further run, with no atom moved. All the others leave it out.", "The hull is built from a list of measured and predicted phases of these elements, in the same method. Most of those were relaxed by a learned potential and then loosely by DFT, which in a few left the potential's cell as it was.", "In our tests the cohesive energies of 22 transition metals missed by 0.4 eV per atom on average, and a compound carries its elements' errors in proportion.", "The states at the Fermi level are averaged over about 0.1 eV.", "A label such as Pd1 counts that element's sites, in the structure's order.", "Our list of phases has no other structure of this formula, so none was compared."], "values": {"formation_energy_eV_per_atom": -0.644, "energy_above_hull_meV_per_atom": 130, "cohesive_energy_eV_per_atom": 4.94, "band_gap_eV": 0.0, "states_at_fermi_level_per_eV_per_atom": 0.49, "unenhanced_sommerfeld_coefficient_mJ_per_K2_per_mol_of_atoms": 1.16, "density_g_per_cm3": 8.63, "volume_Å3_per_atom": 17.16, "magnetic_order": "none", "formation_energy_with_spin_orbit_eV_per_atom": -0.64, "band_gap_with_spin_orbit_eV": 0.0, "states_at_fermi_level_with_spin_orbit_per_eV_per_atom": 0.49, "dimensions_of_bonding": 3, "is_polar": false, "nearest_neighbours_Å": {"Pd–Ge": 2.38, "Ir–Ge": 2.49, "Sc–Ge": 2.96}, "neighbours": {"Sc": "8 Ge (4 at 2.96 and 4 at 3.60 Å), 6 Pd (4 at 3.11 and 2 at 3.19 Å) and 2 Ir at 3.19 Å", "Pd1": "4 Ge at 2.49 Å, 4 Ir at 2.79 Å and 4 Sc at 3.19 Å [distorted cuboctahedron]", "Pd2": "5 Ge (1 at 2.38 and 4 at 2.56 Å) and 4 Sc at 3.11 Å", "Ir": "4 Ge at 2.49 Å, 4 Pd at 2.79 Å and 4 Sc at 3.19 Å [distorted cuboctahedron]", "Ge1 and Ge2": "4 Pd at 2.56 Å, 4 Ge at 2.79 Å and 4 Sc at 3.60 Å", "Ge3": "3 Pd (1 at 2.38 and 2 at 2.49 Å), 2 Ir at 2.49 Å and 4 Sc at 2.96 Å"}, "shortest_distances_of_other_pairs_Å": {"Sc–Sc": 3.94, "Pd–Pd": 3.94, "Ir–Ir": 3.94}, "lowest_mixture_of_other_formulas": [{"formula": "ScPdGe", "space_group": "P-62m", "share_of_atoms": 0.429, "formation_energy_eV_per_atom": -0.973, "structure_is_from": "the Materials Project"}, {"formula": "PdGe", "space_group": "Pnma", "share_of_atoms": 0.314, "formation_energy_eV_per_atom": -0.418, "structure_is_from": "the Materials Project"}, {"formula": "Sc4Ir7Ge6", "space_group": "Im-3m", "share_of_atoms": 0.243, "formation_energy_eV_per_atom": -0.927, "structure_is_from": "the Materials Project"}, {"formula": "Ge", "share_of_atoms": 0.014}], "energy_above_that_mixture_meV_per_atom": 130}, "structure": {"cell": {"a": 3.941, "c": 11.051}, "sites": [["Sc", "2g", 0, 0.5, 0.2276], ["Pd", "1a", 0, 0, 0], ["Pd", "2g", 0, 0.5, 0.6472], ["Ir", "1b", 0.5, 0.5, 0], ["Ge", "1c", 0.5, 0.5, 0.5], ["Ge", "1d", 0, 0, 0.5], ["Ge", "2g", 0, 0.5, 0.8629]], "relaxed_in": "r²SCAN", "before_relaxation": {"source": "a guess, made by putting other elements into a known structure and scaling its cell", "space_group": "P-4m2", "cell": {"a": 4.085, "c": 10.24}, "sites": [["Sc", "2g", 0, 0.5, 0.2595], ["Pd", "1a", 0, 0, 0], ["Pd", "2g", 0, 0.5, 0.6272], ["Ir", "1b", 0.5, 0.5, 0], ["Ge", "1c", 0.5, 0.5, 0.5], ["Ge", "1d", 0, 0, 0.5], ["Ge", "2g", 0, 0.5, 0.8569]]}}, "notes_on_the_results": {"notes": ["DFT reaches this structure both by itself and after a learned potential has taken the relaxation's first steps. No distortion of lower symmetry was looked for, except any that an order of spins or orbitals brings, so the crystal may be unstable against one.", "The formation energy is relative to hcp Sc (ferromagnetic in r²SCAN, unlike the real metal; the moments lower that metal by about 40 meV per Sc atom), fcc Ir, fcc Pd (ferromagnetic in r²SCAN, unlike the real metal; the moments lower that metal by about 10 meV per Pd atom) and diamond Ge.", "No lower state came from starting with parallel or opposed spins."]}, "run_times": {"relaxation_and_ground_state": ["The learned potential PET-MAD, first guess at the structure, which DFT may not use (10 atoms): 14 s on 4 vCPUs (AMD EPYC).", "r²SCAN single point, 12 runs: from 9 s (10 atoms, 256 k-points, light settings) to 69 s (20 atoms, 98 k-points, spin-polarised, light settings) on 4 vCPUs (AMD EPYC), summing to 5.5 min.", "r²SCAN single point, 2 runs (20 atoms, spin-polarised, light settings): 23 s (100 k-points) and 25 s (128 k-points) on 16 vCPUs (AMD EPYC).", "r²SCAN relaxation (10 atoms, 256 k-points, 7 steps): 13 s on 16 vCPUs (AMD EPYC).", "r²SCAN relaxation, 2 runs (10 atoms, 100 k-points): 15 s (2 steps) and 28 s (7 steps) on 4 vCPUs (AMD EPYC).", "r²SCAN single point with band energies (10 atoms, 256 k-points, bands at 126 k-points): 12 s on 16 vCPUs (AMD EPYC).", "r²SCAN single point with density of states (10 atoms, 128 k-points, 1,024-point k-mesh for the density of states): 31 s on 4 vCPUs (AMD EPYC).", "r²SCAN+SOC single point with density of states (10 atoms, 128 k-points, 1,024-point k-mesh for the density of states): 33 s on 16 vCPUs (AMD EPYC).", "Together these used 56 vCPU-minutes."]}}